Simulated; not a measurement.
{"formula": "Ba8RhAs3Br4", "space_group": "R-3m", "property": "band gap", "method": {"name": "HSE06, without phonons or spin–orbit coupling, but for the values that name the coupling", "program": "dft", "known_error": "In our tests on 13 compounds of Ru, Rh or Os without moments, to which it gave under 2.3 eV, HSE06's gap was always wider than the measured one, by 0.35 eV on average."}, "notes": ["Whether the gap is direct is left open, since the calculated cell is nearly 4 copies of a smaller one, whose bands it folds together."], "values": {"band_gap_eV": 1.9, "gap_type": null, "least_direct_gap_eV": null, "band_gap_with_spin_orbit_eV": 1.85}, "structure": {"cell": {"a": 9.37, "c": 23.418}, "sites": [["Ba", "6c", 0, 0, 0.2593], ["Ba", "18h", 0.162, 0.838, 0.0714], ["Rh", "3a", 0, 0, 0], ["As", "9e", 0.5, 0, 0], ["Br", "3b", 0, 0, 0.5], ["Br", "9d", 0.5, 0, 0.5]], "relaxed_in": "r²SCAN+rVV10", "starting_structure": "a calculated one from the Alexandria database"}, "ground_state": {"method": "r²SCAN+rVV10", "program": "dft", "energy_above_hull_meV_per_atom": 0, "band_gap_eV": 1.68, "magnetic_order": "none"}, "notes_on_the_results": {"notes": ["The gap with spin–orbit coupling is HSE06's, less the 0.05 eV that the coupling takes from the gap in r²SCAN on this structure."]}, "run_times": {"this_property": ["HSE06 single point with band energies (16 atoms, 16 k-points, bands at 2 k-points): 21 s on 16 vCPUs (AMD EPYC).", "r²SCAN single point, 2 runs (16 atoms): 15 s (16 k-points) and 26 s (4×4×4 k-mesh) on 4 vCPUs (Intel Xeon).", "r²SCAN single point with band energies, 2 runs (16 atoms, 16 k-points): 15 s (bands at 26 k-points) and 16 s (bands at 28 k-points) on 16 vCPUs (Intel Xeon).", "r²SCAN+SOC single point with band energies (16 atoms, 16 k-points, with a search for the band edges over many further k-points): 10 s on 16 vCPUs (AMD EPYC).", "Together these used 19 vCPU-minutes.", "Of these, the runs added for a study of the band edges with spin–orbit coupling (methods run: r²SCAN, r²SCAN+SOC) used 14 vCPU-minutes.", "A calculation may also rest on runs that weren't added for it."]}}